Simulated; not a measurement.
{"formula": "WMo6Cr", "space_group": "P4/mmm", "property": "optical response and colour of a metal", "method": {"name": "r²SCAN", "program": "dft", "known_error": "In our tests on 21 metals, its reflectance near 633 nm missed the measured one by 4 percentage points in the median, but by 19 to 28 in copper, TiN and AuAl₂, and in an earlier test by 38 in VN."}, "notes": ["The spectrum is that of independent particles, without local fields or spin–orbit coupling. The free electrons' damping isn't calculated, but taken as 0.1 eV. The transitions between bands are smeared by 0.1 eV, and their lifetimes, which would smooth peaks and dips, are left out.", "A reflectance is a flat surface's at normal incidence, and the colour is that of its mirror reflection in daylight. They and ε are means over polarisations. The film is free-standing and has that mean ε, and the sunlight is AM1.5G. The sphere is far smaller than the wavelength, and a value for a range is a mean over photon energy.", "These are the figures of the magnetic order that is given, and can change much with that order. The plasma energy and colour can be far off if the moments are false.", "The lowest plasmon is taken as the first energy at which ε₁ rises through zero with an ε₂ under 2, or under 5 if that zero is sharp. The strongest peak of energy loss can lie far higher. Over 8 eV ε₁ often grazes zero, so the plasmon can be many eV wide, and another zero could have counted. Its energy hasn't been tested against measurement.", "The remaining notes are on the crystal's structure and ground state.", "r²SCAN puts the magnetic metals Cr, Fe and Co too low in energy beside many of their compounds, so one that has been made can seem unstable, most of all where that element is among its competing phases.", "r²SCAN can give a metal moments that are too large, or that the real one lacks, and can choose the wrong order."], "structure": {"cell": {"a": 4.421, "c": 6.245}, "sites": [["W", "1a", 0, 0, 0], ["Mo", "1b", 0, 0, 0.5], ["Mo", "1c", 0.5, 0.5, 0], ["Mo", "4i", 0, 0.5, 0.2528], ["Cr", "1d", 0.5, 0.5, 0.5]], "relaxed_in": "r²SCAN", "starting_structure": "a calculated one from the Open Quantum Materials Database"}, "values": {"unscreened_plasma_energy_of_free_electrons_eV": 5.39, "polarisation_of_plasmon_and_onset": "none, as they are those of the mean ε", "lowest_plasmon_eV": 10.97, "interband_onset_eV": null, "reflectance_percent": {"450 nm": 59, "550 nm": 60, "633 nm": 58, "650 nm": 58}, "permittivity_at_633_nm": {"ε1": 3.2, "ε2": 29}, "interband_ε2": {"0.5 eV": 116, "0.75 eV": 117, "1 eV": 52, "1.25 eV": 35, "1.5 eV": 29, "2 eV": 29, "3 eV": 24, "5 eV": 20}, "colour_CIELAB": {"L*": 82, "a*": -2, "b*": 1, "C*": 2}, "sunlight_absorbed_by_an_opaque_piece_percent": 34, "daylight_through_a_10_nm_film_percent": 13, "width_of_hyperbolic_range_eV": 0.0, "absorption_of_a_small_sphere_in_water_um2_per_um3": {"400 to 700 nm": 9.2, "700 to 1350 nm": 3.8}, "mean_interband_ε2_from_800_to_2500_nm": 67}, "ground_state": {"method": "r²SCAN", "program": "dft", "energy_above_hull_meV_per_atom": 70, "magnetic_order": "ferromagnetic"}, "notes_on_the_results": {"notes": ["The mean ε₁ first rises through zero at 1.77 eV, but with an ε₂ of 30 that is too damped to count as a plasmon. The lowest zero that is sharp, or has little loss, is the plasmon at 10.97 eV.", "The mean ε₂ of the transitions between bands is already over 1 at 0.3 eV, the lowest energy that is looked at, so no onset is given. A clear window, in which it stays under 1 just above the plasmon, is looked for only where the plasmon lies under 5 eV.", "The absorption of a small sphere of it in water has no strong, clear peak between 0.5 and 5 eV, but rises to 22 μm² per μm³ by 5 eV. The sphere's plasmon needs ε₁ near −3.5 and a small ε₂.", "From 3.05 eV to 3.19 eV, ε₁ is negative for one polarisation and positive for another, and that is the widest of several such stretches. But to count as hyperbolic it has to be larger in size than ε₂ in both, and no such range is 0.05 eV wide. Within that stretch it comes nearest at 3.09 eV, where ε is −0.36 + 24i across c and 0.42 + 23i along c."]}, "run_times": {"this_property": ["r²SCAN single point with independent-particle optics (8 atoms, 720 k-points, 180-point k-mesh for the optics, 136 bands, k·p interpolation between the k-points, spin-polarised): 3.0 min on 4 vCPUs (AMD EPYC)."]}}